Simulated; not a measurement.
{"formula": "SrSn3S4", "space_group": "Pm", "property": "point defect", "of": {"defect": "Gd on Sn's site", "site": ["Sn", "1a", 0.2075, 0, 0.5103]}, "method": {"name": "r²SCAN+rVV10 supercell at one k-point, searched from several starting structures in PBEsol, corrected for its size, and set against HSE06's band edges, with the 4f electrons of Gd held in the core, as many as Gd³⁺ has, but put in the valence for a final correction to the energy", "program": "VASP 6.6.1, with our DFT code for the band edges and the permittivity, and pydefect 0.10.1 for the correction", "known_error": "This sort of defect wasn't checked systematically, but donors' levels deeper than 0.1 eV were 0.4 eV from measured ones on average, and anion vacancies' 0.6 eV; any level at which the 4f shell of Gd gains or loses an electron is missing, and so is any charge that needs one; formation energies were 0.5 eV off for Schottky and Frenkel pairs, nearly all in halides, and a like calculation of neutral oxygen vacancies was 0.8 eV off. The correction for Gd's 4f electrons hasn't been checked against measurement."}, "notes": ["Only the nearest neighbours are listed, so longer bonds may be left out."], "caution": "Some of these results are doubtful; see the notes after them.", "values": {"host_band_gap_eV": 1.08, "stable_charges": [1, 0], "further_charges_may_be_stable": true, "transition_levels": [{"charges": "+1/0", "above_valence_band_eV": 1.08, "below_conduction_band_eV": 0.0, "kind": "shallow donor"}], "formation_energy_with_fermi_level_at_valence_band_top_eV": {"+1": 0.25, "0": 1.32}, "formation_energy_with_fermi_level_in_mid_gap_eV": 0.79, "growth_for_these_energies": {"favours_the_defect": "most", "chemical_potentials_from_elements_at_0_K_eV": {"Gd": -4.44, "Sn": 0.0}, "in_equilibrium_with": ["the phases into which the crystal would decompose, in its place", "elemental Sn", "solid SnS from the Materials Project", "solid SrSnS₂ (structure by analogy)", "solid SrGd₂S₄ (structure by analogy)"]}}, "structure": {"cell": {"a": 4.332, "b": 4.044, "c": 11.374, "beta": 92.04}, "sites": [["Sr", "1a", 0, 0, 0], ["Sn", "1a", 0.2075, 0, 0.5103], ["Sn", "1b", 0.5227, 0.5, 0.7302], ["Sn", "1b", 0.7185, 0.5, 0.2417], ["S", "1a", 0.3308, 0, 0.2518], ["S", "1a", 0.9171, 0, 0.7372], ["S", "1b", 0.4901, 0.5, 0.956], ["S", "1b", 0.8238, 0.5, 0.4628]], "relaxed_in": "r²SCAN+rVV10", "starting_structure": "a calculated one from the Open Quantum Materials Database"}, "ground_state": {"method": "r²SCAN+rVV10", "program": "our DFT code", "energy_above_hull_meV_per_atom": 32, "magnetic_order": "none"}, "notes_on_the_results": {"notes": ["Charges from +1 to −1 were calculated, in a supercell of 48 atoms whose images lie 9.6 Å apart. There, at one mean-value k-point, away from Γ, VASP relaxed twelve defect structures with PBEsol, and then, with r²SCAN+rVV10, the best at each charge that the defect held. A relaxation stops, often at its first step in the second functional, once it is predicted to gain under 4 meV more in the first or 8 meV in the second, and that gain is counted. One that runs out of steps may have up to 50 meV left. The size correction (after Kumagai and Oba) uses a static permittivity of 20 to 37 by axis. Of three sites it is on the one that is lowest at a charge of +1, by 0.25 and 0.28 eV in PBEsol. Its other charges were started only there, and on another site its levels may differ.", "Aligned by the mean electrostatic potential, HSE06's valence-band top lies 0.14 eV below r²SCAN+rVV10's, and its conduction-band bottom 0.07 eV above r²SCAN+rVV10's, whose gap is 0.87 eV with the supercell's settings. These values leave out spin–orbit coupling, which narrows the ground state's gap by 0.05 eV. Unless it is said below, a deep level stays put while those edges move, so its depth changes by that edge's shift.", "The level (+1/0) is shallow: no deeper state of its electron was found by a search that began in PBEsol, and a hydrogen-like model with a calculated band mass of 0.26 free-electron masses binds it by under 0.01 eV.", "At a charge of +1, it has 6 S at 2.77 to 2.98 Å, where Sn had 4 S at 2.66 to 3.01 Å, and lies 0.3 Å off the site.", "These energies put the crystal 32 meV per atom above its competing phases of other formulas, so it is taken as level with them, which narrows the chemical potentials' range or fixes them.", "The 4f electrons of Gd are held in the core, so any band edge, level or trapping that they would bring is left out. But the competing phases have those electrons in the valence. So VASP repeated the finished supercell that way at a charge of +1, with the atoms held and seven more unpaired electrons, and likewise the ferromagnetic metal. That moved the formation energy by +0.13 eV at +1, which the energies here include. The change at +1 is taken to hold at a charge of 0 too, where Gd's own state is much the same. At a charge of −1 the extra electrons spread widely from each of the search's usual starting structures that settled in PBEsol, whose conduction band lies too low. So four distorted starting structures were relaxed again at a k-point where that band lies 0.74 eV higher. None gave a settled structure with those electrons localised in the gap. A DX centre isn't ruled out.", "The remaining notes are on the crystal's structure and ground state.", "At its size, the gap in r²SCAN+rVV10 is typically 20 to 40% too narrow, by our tests, and can be under half the real one."]}, "run_times": {"this_property": ["Our DFT code, r²SCAN single point (8 atoms, 50 k-points): 10 s on 4 vCPUs (Intel Xeon Platinum 8259CL).", "Our DFT code, r²SCAN single point (8 atoms, 196 k-points): 3 s on one H100 GPU.", "Our DFT code, r²SCAN single point with band energies, 4 runs (8 atoms, 50 k-points): from 8 s (bands at 19 k-points) to 20 s (bands at 27 k-points) on 4 vCPUs, summing to 49 s.", "Our DFT code, r²SCAN single point with band energies (8 atoms, 50 k-points, bands at 41 k-points): 3 s on one H100 GPU.", "Our DFT code, HSE06 single point with band energies (8 atoms, 105 k-points, bands at 7 k-points): 3.3 min on 16 vCPUs (AMD EPYC).", "Our DFT code, r²SCAN single point with band energies (8 atoms, 96 k-points, bands at 4 k-points): 11 s on 4 vCPUs (AMD EPYC).", "Our DFT code, r²SCAN DFPT Γ-point phonons, permittivity and Born charges with their ground state (8 atoms, 120 k-points, 360-point k-mesh for the density and further k-points of its own for the field's response): 2.1 min on 16 vCPUs (AMD EPYC).", "pydefect, finite-size charge corrections, 12 runs: 2 to 4 s each on 4 vCPUs (AMD EPYC), summing to 30 s.", "Its runs, timed or not, include those on the perfect crystal, and any on an element, but not those behind its hull of competing phases."]}}